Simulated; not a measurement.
{"formula": "Zr4RuPd", "space_group": "Cmmm", "property": "electric field gradients and quadrupole couplings", "method": {"name": "r²SCAN", "program": "our DFT code", "known_error": "In our tests on 74 crystals, 83 quadrupole couplings of various elements lay typically 10% from the measured ones, and within 25% four times in five, though small ones can be far off."}, "notes": ["The gradients are for atoms at rest. Vzz is the tensor's principal value of largest size. A coupling is the size of eQVzz/h, for the isotope's tabulated quadrupole moment Q (Stone, IAEA, INDC(NDS)-0833, 2021). A site's number counts its element's sites in the structure's order.", "The gradient at Pd is what is left of large parts that cancel. In our repeats of gradients over 0.3 × 10²¹ V/m² that passed our other checks, our DFT code's and VASP's sizes differed by over a quarter at 3 of 36 sites of Pd and 12 of 55 of Pt."], "caution": "Some of these results are doubtful; see the notes after them.", "values": {"sites": {"Zr1": {"Vzz_1e21_V_per_m2": 2.37, "asymmetry": 0.53, "isotope": "91Zr", "quadrupole_coupling_size_MHz": 10.1, "highest_NQR_line_MHz": 2.88}, "Zr2": {"Vzz_1e21_V_per_m2": 2.06, "asymmetry": 0.43, "isotope": "91Zr", "quadrupole_coupling_size_MHz": 8.78, "highest_NQR_line_MHz": 2.55}, "Ru": {"Vzz_1e21_V_per_m2": -5.34, "asymmetry": 0.06, "isotope": "101Ru", "quadrupole_coupling_size_MHz": 59.4, "highest_NQR_line_MHz": 17.8}, "Pd": {"Vzz_1e21_V_per_m2": -2.62, "asymmetry": 0.02, "Vzz_axis": "along b", "isotope": "105Pd", "quadrupole_coupling_size_MHz": 41.8, "highest_NQR_line_MHz": 12.5}}}, "structure": {"cell": {"a": 4.683, "b": 10.728, "c": 4.665}, "sites": [["Zr", "4i", 0, 0.3445, 0], ["Zr", "4j", 0, 0.1527, 0.5], ["Ru", "2a", 0, 0, 0], ["Pd", "2c", 0.5, 0, 0.5]], "relaxed_in": "r²SCAN", "starting_structure": "a calculated one from the Open Quantum Materials Database"}, "ground_state": {"method": "r²SCAN", "program": "our DFT code", "energy_above_hull_meV_per_atom": 38, "magnetic_order": "none"}, "notes_on_the_results": {"notes": ["By Löwdin's projections, Pd's d orbitals hold 9.24 electrons, and dxy + dx²−y² − (dxz + dyz)/2 − dz² is +0.01, with z along the axis of Vzz. These counts move charge from anions to cations, so they compare only between sites with like neighbours, and to about 0.03 electron. A positive imbalance makes Vzz more positive, but uneven p orbitals, which aren't counted, often outweigh it.", "At Zr1, Zr2 and Ru, a coarser mesh of k-points may change the gradient by up to a quarter, or by 0.04 × 10²¹ V/m² where it is small."]}, "run_times": {"this_property": ["Our DFT code, r²SCAN single point with electric field gradients (6 atoms, 3,456 k-points): 12 s on 16 vCPUs (AMD EPYC).", "Our DFT code, r²SCAN single point with electric field gradients (6 atoms, 1,512 k-points): 29 s on 4 vCPUs (Intel Xeon).", "Our DFT code, r²SCAN single point (6 atoms, 864 k-points): 27 s on 4 vCPUs (Intel Xeon).", "Together these used 6.9 vCPU-minutes."]}}